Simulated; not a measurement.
{"formula": "C14H10O6S", "space_group": "P2_1/m", "property": "refractive index and optical absorption", "method": {"name": "r²SCAN+rVV10 by independent particles, moved to HSE06's gap, without excitons, local fields, phonons or spin–orbit coupling", "program": "dft", "known_error": "In our tests on three crystals of molecules or rare-gas atoms the refractive index was 6 to 9% too high, partly because their relaxed cells are denser than the measured ones."}, "notes": ["Local fields, which are strong in a molecule or a molecular ion, would lower the index most along its bonds, and can halve the birefringence, though they hardly changed a carbonate's.", "The onsets rest on HSE06's gap, which is too narrow in such crystals, and leave out excitons, which lower a real edge and so take back much of that error, or reverse it. In our two tests, that gap lay 0.3 and 0.4 eV above the measured edge of absorption.", "Coordinates of k are in the reciprocal axes of the conventional cell.", "The remaining notes are on the crystal's structure and ground state.", "In a crystal of molecules, the gap in r²SCAN+rVV10 was typically 35 to 45% narrower than by G₀W₀ in our tests."], "caution": "The crystal's structure or ground state is in some doubt; see the notes after the results.", "structure": {"cell": {"a": 4.847, "b": 22.809, "c": 5.596, "beta": 108.11}, "sites": [["C", "4f", 0.0245, 0.0984, 0.0905], ["C", "4f", 0.0664, 0.124, 0.3255], ["C", "4f", 0.1096, 0.6699, 0.6489], ["C", "4f", 0.2017, 0.6169, 0.1181], ["C", "4f", 0.228, 0.0533, 0.0546], ["C", "4f", 0.3283, 0.689, 0.8604], ["C", "4f", 0.3779, 0.6629, 0.0945], ["H", "4f", 0.0758, 0.6912, 0.4689], ["H", "4f", 0.2335, 0.5955, 0.2977], ["H", "4f", 0.2369, 0.1077, 0.4863], ["H", "4f", 0.4204, 0.5119, 0.7854], ["H", "4f", 0.5467, 0.6799, 0.2552], ["O", "2e", 0.1966, 0.25, 0.9544], ["O", "2e", 0.441, 0.25, 0.421], ["O", "4f", 0.1965, 0.0312, 0.8464], ["O", "4f", 0.4427, 0.0407, 0.2569], ["S", "2e", 0.4576, 0.25, 0.1676]], "relaxed_in": "r²SCAN+rVV10", "starting_structure": "a measured one from the Crystallography Open Database"}, "values": {"refractive_index_at_long_wavelengths": 1.83, "electronic_permittivity": 3.37, "refractive_index_at_589_nm": 1.9, "refractive_index_at_589_nm_by_polarisation": {"at 15° from a": 1.8, "along b": 1.91, "at 34° from c": 1.97}, "birefringence_at_long_wavelengths": 0.156, "birefringence_at_589_nm": 0.166, "abbe_number": 18, "onset_of_direct_absorption_at_1_per_μm_eV": 4.04, "onset_above_band_gap_eV": 0.17, "onset_of_direct_absorption_at_10_per_μm_eV": 4.18, "direct_absorption_at_589_nm_per_μm": 0, "efficiency_of_an_ideal_solar_cell_0.5_μm_thick_by_direct_absorption_percent": 0.0}, "ground_state": {"method": "r²SCAN+rVV10", "program": "dft", "energy_above_hull_meV_per_atom": 209, "magnetic_order": "none"}, "notes_on_the_results": {"notes": ["Every transition is moved up by 0.72 eV, which makes the least direct gap 4.01 eV, as in HSE06. The band gap in HSE06 is 3.87 eV, and without phonons nothing is absorbed between the two.", "The transition across r²SCAN+rVV10's least direct gap, at the zone-boundary point k = (0, 0, 0.5), is weak: its Kane energy 2|p|²/m is 0.09 eV, as a mean over polarisations. That is summed over the 2 transitions within about 0.03 eV of the lowest. The first transition at that point whose mean Kane energy is 1 eV or more lies 0.34 eV higher.", "Some polarisation reaches 1 per μm at 4.02 eV, and at 4.32 eV all of them do, a spread of 0.29 eV. The first polarisation lies along b and the last at 24° from a, 90° apart.", "Up to 11 eV, the mean ε₂, smoothed by 0.1 eV, has peaks of 4.1 at 4.5 eV, 4.0 at 6.3 eV, 0.86 at 7.6 eV and 1.6 at 9.1 eV.", "The remaining notes are on the crystal's structure and ground state.", "The crystal's relaxation moved far from the starting structure.", "Its volume ends 7% smaller than in the measured structure from which it began. The calculation leaves out thermal and zero-point expansion."]}, "run_times": {"this_property": ["HSE06 single point with band energies (62 atoms, 12 k-points, bands at 6 k-points): 19 s on 16 vCPUs (AMD EPYC).", "r²SCAN+rVV10 single point with independent-particle optics (62 atoms, 30 k-points, 254 bands, k·p interpolation between the k-points): 2.0 min on 16 vCPUs (Intel Xeon).", "r²SCAN+rVV10 single point with independent-particle optics (62 atoms, 30 k-points, 1 k-point for the optics, 86 empty bands): 40 s on 16 vCPUs (Intel Xeon).", "Together these used 49 vCPU-minutes."]}}